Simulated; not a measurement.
{"formula": "Mg2TiSnO6", "space_group": "R3", "property": "elastic stiffness", "method": {"name": "r²SCAN, from the stresses under strains of about 1% with the atoms relaxed, at 0 K", "program": "dft", "known_error": "In our tests of r²SCAN on semiconductors and insulators without moments, the bulk modulus was typically 6% from the measured one (167 crystals), and the shear modulus 4%, mostly too high (57)."}, "notes": ["The constants are the independent ones, in Voigt's notation, with x along a and y in the plane of a and b.", "The first three moduli are a polycrystal's, as Hill's means of Reuss's and Voigt's bounds, and they give the sound speeds and the Debye temperature. The hydrostatic bulk modulus is a single crystal's, in the limit of zero pressure. The minimum conductivity is Cahill's estimate of what vibrations alone would carry in the same solid fully disordered, at high temperature, and isn't the crystal's.", "An elastically stable crystal can still have unstable vibrations.", "The values leave out spin–orbit coupling.", "The remaining notes are on the crystal's structure and ground state.", "In a wide-gap oxide of Ti, V, Nb, Ta, Mo or W, the gap in r²SCAN is typically 0 to 15% below the measured edge of absorption, by our tests."], "structure": {"cell": {"a": 5.155, "c": 13.848}, "sites": [["Mg", "3a", 0, 0, 0], ["Mg", "3a", 0, 0, 0.4967], ["Ti", "3a", 0, 0, 0.209], ["Sn", "3a", 0, 0, 0.7086], ["O", "9b", 0.0378, 0.3447, 0.2716], ["O", "9b", 0.042, 0.6754, 0.7741]], "relaxed_in": "r²SCAN", "starting_structure": "a calculated one from the Alexandria database"}, "values": {"bulk_modulus_GPa": 183, "shear_modulus_GPa": 100, "young_modulus_GPa": 255, "poisson_ratio": 0.27, "elastically_stable": true, "elastic_constants_GPa": {"C11": 328, "C12": 128, "C13": 108, "C33": 303, "C44": 99.6, "C14": 7.8, "C15": -5.8}, "density_g_per_cm3": 4.86, "hydrostatic_bulk_modulus_GPa": 182, "bulk_modulus_bounds_GPa": [182, 183], "shear_modulus_bounds_GPa": [99.9, 101], "universal_anisotropy_index": 0.05, "bulk_over_shear_modulus": 1.82, "young_moduli_along_x_y_z_GPa": [260, 260, 251], "linear_compressibilities_along_x_y_z_per_TPa": [1.7, 1.7, 2.08], "longitudinal_sound_speed_km_per_s": 8.07, "transverse_sound_speed_km_per_s": 4.54, "mean_sound_speed_km_per_s": 5.05, "debye_temperature_K": 684, "minimum_lattice_thermal_conductivity_W_per_m_K": 2.0}, "ground_state": {"method": "r²SCAN", "program": "dft", "energy_above_hull_meV_per_atom": 30, "magnetic_order": "none"}, "run_times": {"this_property": ["r²SCAN relaxation in a fixed cell for the elastic constants, 4 runs (10 atoms, 6×6×6 k-mesh, 5 steps): 14 to 22 s each on 16 vCPUs, summing to 73 s."]}}